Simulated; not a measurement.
{"formula": "Ca2Ti2O5Se2", "space_group": "C2/m", "property": "orbital make-up of the electronic states", "method": {"name": "r²SCAN, with Löwdin's projections of the states", "program": "our DFT code", "known_error": "In our tests on 61 crystals, our DFT code and VASP agreed within 0.05 eV on a centre and 1 point on a share nine times in ten, but another choice of orbitals often changes a share by 10 to 60% of itself, and typically moves a centre by 0.1 eV, or by 0.3 for an early metal's d and 0.7 for a metal's p."}, "notes": ["Our DFT code projects the states on free atoms' orbitals, made orthogonal by Löwdin's method, and our own script averages over energy, so counts and shares are approximate.", "A shell's centre is the mean energy of the middle 80% of its filled states, over all its element's atoms, and its marks are the means around their 10% and 90% points. Its count includes its share of the bonds, so a formally empty shell has one too.", "What a shell has below the lowest energy that is counted, as in the 2s bands of N, O and F, is left out, so its count can be short.", "Energies are from the valence-band top, and states are counted down to −12 eV. A shell may have gaps between its marks, so its centre is a mean and needn't be a level. Weight in a distant band can pull a mark far out, and the centre too.", "The shares of the highest filled and the lowest empty state are means over any states that are degenerate with them. Those within 0.3 eV can differ, since a flatter band nearby can outweigh that state.", "The rest of the states lies in shells that aren't named, such as most elements' outer s, or in no orbital, as between the atoms. Most metals' empty p shells aren't projected on, so their neighbours' counts and shares take in part of that weight.", "The empty d shell of Ca is projected on for the shares, and not for the counts.", "The d shell of Ca is wide enough to take in part of the neighbours' states, so its weight in the filled states can be too high.", "These states are calculated without spin–orbit coupling, which would split Se 4p."], "caution": "The crystal's structure or ground state is in some doubt; see the notes after the results.", "values": {"filled_shells": {"Ti 3d": {"electrons_per_atom": 2.0, "centre_eV": -5.29, "lower_mark_eV": -6.1, "upper_mark_eV": -3.7}, "O 2p": {"electrons_per_atom": 5.0, "centre_eV": -4.38, "lower_mark_eV": -6.0, "upper_mark_eV": -2.7}, "Se 4p": {"electrons_per_atom": 4.7, "centre_eV": -2.46, "lower_mark_eV": -4.9, "upper_mark_eV": -0.4}}, "shares_within_0.3_eV_of_the_valence_band_top_percent": {"Se 4p": 86, "Ca 3d": 10, "O 2p": 2, "the rest": 2}, "shares_within_0.3_eV_of_the_conduction_band_bottom_percent": {"Ti 3d": 43, "Se 4p": 26, "Ca 3d": 13, "O 2p": 3, "the rest": 15}, "shares_of_the_highest_filled_state_percent": {"Se 4p": 91, "Ca 3d": 5, "O 2p": 2, "the rest": 2}, "shares_of_the_lowest_empty_state_percent": {"Ti 3d": 46, "Se 4p": 24, "Ca 3d": 14, "the rest": 16}}, "structure": {"cell": {"a": 5.333, "b": 5.327, "c": 12.468, "beta": 92.86}, "sites": [["Ca", "4i", 0.455, 0, 0.6976], ["Ti", "4i", 0.0169, 0, 0.1439], ["O", "2a", 0, 0, 0], ["O", "8j", 0.2283, 0.2518, 0.8133], ["Se", "4i", 0.0652, 0, 0.4119]], "relaxed_in": "r²SCAN", "starting_structure": "a calculated one from the Alexandria database"}, "ground_state": {"method": "r²SCAN", "program": "our DFT code", "energy_above_hull_meV_per_atom": 102, "magnetic_order": "none"}, "notes_on_the_results": {"notes": ["The remaining notes are on the crystal's structure and ground state.", "In r²SCAN, a gap as narrow as this crystal's is often half the real one, or less."]}, "run_times": {"this_property": ["Our DFT code, r²SCAN single point with density of states, 2 runs (11 atoms, 192 k-points, 1,125-point k-mesh for the density of states): 20 to 24 s each on 16 vCPUs (AMD EPYC).", "Of these, the runs added for the analysis of the shells (methods run: r²SCAN) used 5.3 vCPU-minutes.", "Of these, the runs added for the analysis of the band edges (methods run: r²SCAN) used 6.4 vCPU-minutes.", "A calculation may also rest on runs that weren't added for it."]}}